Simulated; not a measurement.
{"formula": "CaCoGa3", "space_group": "I4mm", "property": "relaxed structure and formation energy", "method": {"name": "r²SCAN", "program": "dft", "known_error": "On magnetic metals in our tests, it missed measured formation enthalpies by 0.08 eV per atom and volumes by 2% on average. Its competing phases and elements may have used any of our builds. Put on one zero, their energies agreed within 0.13 meV per atom in nine of ten, but about one magnetic run in fifty ended in another state."}, "notes": ["A learned potential took the relaxation's first steps, and DFT finished it. No distortion of lower symmetry was looked for, except any that an order of spins or orbitals brings, so the crystal may be unstable against one.", "The hull is built from a list of measured and predicted phases of these elements, in the same method. Most of those were relaxed by a learned potential and then loosely by DFT, which in a few left the potential's cell as it was.", "In our tests the cohesive energies of 22 transition metals missed by 0.4 eV per atom on average, and a compound carries its elements' errors in proportion.", "The states at the Fermi level are averaged over about 0.1 eV.", "A label such as Ga1 counts that element's sites, in the structure's order.", "The formation energy is relative to fcc Ca, ferromagnetic fcc Co (lower in r²SCAN than its usual form) and α-Ga.", "Our list of phases has no other structure of this formula, so none was compared.", "r²SCAN puts the magnetic metals Cr, Fe and Co too low in energy beside many of their compounds, so one that has been made can seem unstable, most of all where that element is among its competing phases. In our tests, the formation energies of CoSb, Co₂P, Zr₂Co, HfCo₂, FeGe, FeSi and Cr₃Si lay about 0.1 to 0.2 eV per atom above measured ones, but those of Pt's alloys with Cr or Fe (CrPt₃, FePt, FePt₃ and Fe₃Pt) lay about as far below."], "caution": "Some of these results are doubtful; see the notes after them.", "values": {"formation_energy_eV_per_atom": -0.304, "energy_above_hull_meV_per_atom": 132, "cohesive_energy_eV_per_atom": 3.37, "band_gap_eV": 0.0, "states_at_fermi_level_per_eV_per_atom": 0.59, "unenhanced_sommerfeld_coefficient_mJ_per_K2_per_mol_of_atoms": 1.39, "density_g_per_cm3": 5.67, "volume_Å3_per_atom": 18.04, "magnetic_order": "antiferromagnetic", "kind_of_order_is_decided_in_this_method": true, "net_moment_μB_per_formula_unit": 0.0, "dimensions_of_bonding": 3, "is_polar": true, "nearest_neighbours_Å": {"Co–Ga": 2.32, "Ca–Ga": 3.12}, "neighbours": {"Ca": "12 Ga (4 at 3.12, 4 at 3.23 and 4 at 3.40 Å) and 4 Co at 3.26 Å", "Co": "5 Ga (1 at 2.32 and 4 at 2.37 Å) and 4 Ca at 3.26 Å", "Ga1": "1 Co at 2.32 Å, 4 Ga at 2.70 Å and 4 Ca at 3.12 Å", "Ga2": "2 Co at 2.37 Å (125° apart), 6 Ga (2 at 2.70 and 4 at 2.97 Å) and 4 Ca (2 at 3.23 and 2 at 3.40 Å) [distorted cuboctahedron]"}, "lowest_mixture_of_other_formulas": [{"formula": "CaGa2", "space_group": "P6_3/mmc", "share_of_atoms": 0.6, "formation_energy_eV_per_atom": -0.601, "structure_is_from": "the Materials Project"}, {"formula": "CoGa", "space_group": "Pm-3m", "share_of_atoms": 0.4, "formation_energy_eV_per_atom": -0.189, "structure_is_from": "the Materials Project"}], "energy_above_that_mixture_meV_per_atom": 132}, "structure": {"cell": {"a": 4.196, "c": 10.244}, "sites": [["Ca", "2a", 0, 0, 0], ["Co", "2a", 0, 0, 0.3681], ["Ga", "2a", 0, 0, 0.5941], ["Ga", "4b", 0, 0.5, 0.2607]], "relaxed_in": "r²SCAN", "before_relaxation": {"source": "a calculated one from the Alexandria database", "space_group": "I4mm", "cell": {"a": 4.21, "c": 10.459}, "sites": [["Ca", "2a", 0, 0, 0], ["Co", "2a", 0, 0, 0.3695], ["Ga", "2a", 0, 0, 0.5922], ["Ga", "4b", 0, 0.5, 0.2614]]}}, "notes_on_the_results": {"notes": ["DFT often gives a metal weak moments that the real one lacks, so this one's may not be real."]}, "run_times": {"relaxation_and_ground_state": ["The learned potential PET-OMat, first guess at the structure, which DFT may not use (5 atoms): 9 s on 4 vCPUs (Intel Xeon).", "r²SCAN single point, 11 runs: from 11 s (5 atoms, 400 k-points, light settings) to 56 s (10 atoms, 216 k-points, spin-polarised, light settings) on 4 vCPUs (Intel Xeon), summing to 5.5 min.", "r²SCAN single point, 2 runs (10 atoms, spin-polarised): 12 s (576 k-points) and 13 s (256 k-points, light settings) on 16 vCPUs.", "r²SCAN relaxation, 2 runs (5 atoms, 400 k-points, spin-polarised, 5 steps): 39 to 51 s each on 4 vCPUs (Intel Xeon).", "r²SCAN relaxation, 3 runs (spin-polarised): from 17 s (5 atoms, 1,152 k-points, 5 steps) to 28 s (10 atoms, 240 k-points, 4 steps) on 16 vCPUs (Intel Xeon), summing to 73 s.", "r²SCAN single point with band energies (10 atoms, 576 k-points, bands at 250 k-points, spin-polarised): 28 s on 16 vCPUs (AMD EPYC).", "Together these used 62 vCPU-minutes."]}}